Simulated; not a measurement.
{"property": "hyperfine couplings of a paramagnetic defect, as ESR and ENDOR would see them", "host": "cubic BN", "formula": "BN", "defect": "B on a site of N", "symbol": "B_N", "charge": 0, "spin_S": "1", "method": "Every coupling is calculated by DFT, and not measured, in the plane-wave PAW program VASP 6.6.1 (a patched build), with the tensors as in Szász, Hornos, Marsman and Gali (Phys. Rev. B 88, 075202). Each is under its method's name: the screened hybrid HSE06; DD-PBE0, an unscreened hybrid with a share of 1/ε∞ = 0.224 of exact exchange (with ε∞ from r²SCAN in our DFT code); the meta-GGA r²SCAN; or the GGA PBEsol. With less exact exchange a trapped carrier tends to spread further. The cell has 216 sites, on r²SCAN's lattice from our DFT code, with the Γ point alone, a cutoff of 400 eV and the PAW files B and N. The starting structure and the spin came from an earlier search over sites, shapes and spins, in r²SCAN and HSE06 in our DFT code. HSE06 relaxed it at that spin, aiming at forces under 0.05 eV/Å. Each method was then made self-consistent at that one structure and spin, from HSE06's orbitals. The contact term includes VASP's perturbative term for the core's polarisation at B and N, which VASP finds with a GGA's potential in every method. The calculation is scalar-relativistic, with no spin–orbit coupling, and so has no g shift and no orbital term. It has no vibrations either. Nuclear spins, moments and abundances are from EasySpin's table, after Stone (IAEA INDC(NDS)-0658 and 0650).", "lab_check": "For nuclei other than transition-metal guests' own, the method passed its check against 73 measured couplings of 45 centres: HSE06's median error in a coupling's size was 7%, with 65 within 30%. DD-PBE0's was 7%, r²SCAN's 10% and PBEsol's 19%. HSE06's median error in 16 measured quadrupole couplings' sizes was 8%, and 58 of 71 centres had the point group of their source's model. Signs weren't checked, and many of the measured values were read from abstracts or from others' tables. Another 8 measured centres have no finished calculation.", "known_error": "In tests in HSE06 on a few centres, the largest coupling of the atom with the most spin changed by up to 7% in a cell twice as large (5 centres, in SiC, AlN, Si₃N₄ and HfO₂), by up to 3% with a higher cutoff and finer grids (9 centres), and by under 1% when relaxed further (10). In the first two of those tests, weaker couplings changed by up to 11% and 6%. All of those were at the Γ point. For five more centres in smaller cells of InGaZnO₄, In₂O₃ and ZnO, three of them at a mean-value point, the higher cutoff and finer grids changed none by over 4%. In narrower gaps the spin reaches further, and the errors are larger: for Se⁺ in Si, in PBEsol, 512 sites on a mesh changed the nearest Si's coupling by about 20%, and a weaker one by over a factor of two. Each PAW file was tested on a few small radicals or free ions, against all-electron X2C in PySCF in the same functional, with the coupling's operator by our own code. Each isotope below has VASP's error in a for the worst test with s-like spin, and for the worst with pure p or d spin, whose a comes from polarisation alone, where there was such a test. Those errors are percentages of the all-electron HSE06 value, and a positive one lies on the side away from zero. With p or d spin, much of r²SCAN's and PBEsol's difference from HSE06 in a is this error in the core's treatment, so b and the atoms' spins compare the functionals more fairly. The field gradients weren't tested in that way. Quadrupole couplings of B, Zn, Ga, Ge and In may be somewhat off. Searching 47 defects again, with three times the random moves, found a state that was over 0.1 eV lower at 5 of their 154 stable charges (3%), all in oxides.", "definitions": "Couplings are for H = S·A·I, with the state's whole spin S, and include the sign of the isotope's magnetic moment. The isotropic part a is the contact term. The axial part b is half of the dipolar principal value of largest size, so an axial tensor has a + 2b along its axis and a − b across it. At g = 2, 28.0 MHz splits a line by 1 mT. Vzz is the electric field gradient's principal value of largest size, and η is |Vxx − Vyy|/|Vzz|. In the methods other than HSE06, b and Vzz are from the principal values whose axes lie nearest to HSE06's. An atom's spin is the net spin, in electrons, of all the space that is nearer to it than to any other atom, so a vacancy's is shared among its neighbours. The parts by angular momentum are those within its PAW sphere, which misses much of a diffuse orbital and can take in some of a neighbour's. Places are in Å from the defect's middle. They and the axes are in the Cartesian frame of the primitive cell below. A small v is a vacancy.", "notes": ["Another state, with S = 0, was relaxed too, and in HSE06 lies 0.03 eV above this one, which is too close to tell which is the ground state."], "structure_in_HSE06": {"in_words": "One B lies on a 4-fold site of N, with 4 B at 1.59 to 1.74 Å.", "atoms_as_element_x_y_z_spin": ["B 0.00 0.00 0.00 0.72", "B 0.86 0.94 -0.95 0.02", "B 0.84 -1.01 1.01 0.15", "B -1.05 0.93 1.02 0.26", "B -1.05 -1.02 -0.94 0.26"]}, "spin_on_all_atoms_by_element": {"HSE06": {"B": 1.53, "N": 0.47}, "DD-PBE0": {"B": 1.53, "N": 0.47}, "r²SCAN": {"B": 1.49, "N": 0.51}, "PBEsol": {"B": 1.45, "N": 0.55}}, "isotopes": {"¹¹B": {"I": "3/2", "γ/2π_MHz/T": 13.663, "Q_barn": 0.04059, "natural_abundance_percent": 80.1, "tests_on_radicals": {"with s-like spin": {"all_electron_a_in_HSE06_MHz": 375, "VASP's_error_percent": {"HSE06": 1, "r²SCAN": 2, "PBEsol": 4}}, "with pure p spin": {"all_electron_a_in_HSE06_MHz": -22.0, "VASP's_error_percent": {"HSE06": 99, "r²SCAN": -81, "PBEsol": 5}}, "VASP's_error_in_b_in_HSE06_percent": 2}}, "¹⁴N": {"I": "1", "γ/2π_MHz/T": 3.078, "Q_barn": 0.02044, "natural_abundance_percent": 99.632, "tests_on_radicals": {"with s-like spin": {"all_electron_a_in_HSE06_MHz": 127, "VASP's_error_percent": {"HSE06": 2, "r²SCAN": 13, "PBEsol": 5}}, "with pure p spin": {"all_electron_a_in_HSE06_MHz": 26.2, "VASP's_error_percent": {"HSE06": 6, "r²SCAN": 67, "PBEsol": 22}}, "VASP's_error_in_b_in_HSE06_percent": 3}}}, "about_the_shells": "No symmetry was imposed on the runs. The approximate point group has those of the crystal's operations that keep the nearby atoms within 0.07 Å (0.2 Å in a flexible network, if its bonds match), and the main spins and their couplings within 15%, in HSE06 or on a mesh if one was run. Spins and tensors are averaged over it, since the supercell and its k-point often have less symmetry than the defect. Where they split like nuclei by more than that, the group found is too low. A shell is the nuclei of one element that lie about as far from the defect's middle and whose principal values match within about 5% of the largest, by symmetry or by chance. Its values are their mean, and its place, neighbours and axis are those of one of them. Only the defect's own atoms, those with the most spin and the most strongly coupled are given, and none that lies nearly as close to the defect's image in the next cell. The values are for one frozen structure, whose spin can be gathered on fewer atoms than ESR finds. A real centre that hops or tunnels between like distortions shows their average, and one on another of the host's sites may differ.", "approximate_point_group": "Cs", "shells": [{"nucleus": "¹¹B", "count": 1, "role": "the defect's own and the one with the most spin in HSE06", "place_Å": "0.00 0.00 0.00", "neighbours": "4 B at 1.59 to 1.74 Å", "spin_on_each_atom": {"HSE06": 0.724, "DD-PBE0": 0.722, "r²SCAN": 0.71, "PBEsol": 0.673}, "spin_in_its_sphere_in_HSE06": {"s": 0.019, "p": 0.542}, "isotropic_a_MHz": {"PBEsol": 4.35}, "core's_part_of_a_in_HSE06_MHz": -44.1, "axial_b_MHz": {"HSE06": -17.5, "DD-PBE0": -17.4, "r²SCAN": -17.6, "PBEsol": -15.5}, "principal_values_in_HSE06_MHz": [-42.7, 11.1, 8.47], "axis_of_b_in_HSE06": "0.27 0.68 -0.68", "quadrupole_coupling_eQVzz/h_MHz": {"HSE06": -3.79, "DD-PBE0": -3.77, "r²SCAN": -3.68, "PBEsol": -3.4}, "η_in_HSE06": 0.1}, {"nucleus": "¹¹B", "count": 2, "place_Å": "-1.05 0.93 1.02", "from_the_nearest_atom_with_the_most_spin_Å": 1.73, "neighbours": "3 N at 1.53 to 1.55 Å and 1 B at 1.73 Å", "spin_on_each_atom": {"HSE06": 0.265, "DD-PBE0": 0.263, "r²SCAN": 0.258, "PBEsol": 0.241}, "spin_in_its_sphere_in_HSE06": {"s": 0.026, "p": 0.175}, "isotropic_a_MHz": {"HSE06": 48.0, "DD-PBE0": 47.5, "r²SCAN": 53.9, "PBEsol": 39.8}, "core's_part_of_a_in_HSE06_MHz": -14.2, "axial_b_MHz": {"HSE06": 13.7, "DD-PBE0": 13.6, "r²SCAN": 13.8, "PBEsol": 12.2}, "principal_values_in_HSE06_MHz": [75.4, 34.6, 34.1], "axis_of_b_in_HSE06": "-0.58 0.57 0.58", "quadrupole_coupling_eQVzz/h_MHz": {"HSE06": 0.41, "DD-PBE0": 0.4, "r²SCAN": 0.31, "PBEsol": 0.17}, "η_in_HSE06": 0.44}, {"nucleus": "¹¹B", "count": 1, "place_Å": "0.84 -1.01 1.01", "from_the_nearest_atom_with_the_most_spin_Å": 1.66, "neighbours": "3 N at 1.53 to 1.57 Å and 1 B at 1.66 Å", "spin_on_each_atom": {"HSE06": 0.146, "DD-PBE0": 0.145, "r²SCAN": 0.136, "PBEsol": 0.136}, "spin_in_its_sphere_in_HSE06": {"s": 0.015, "p": 0.096}, "isotropic_a_MHz": {"HSE06": 29.0, "DD-PBE0": 28.3, "r²SCAN": 27.2, "PBEsol": 22.5}, "core's_part_of_a_in_HSE06_MHz": -7.52, "axial_b_MHz": {"HSE06": 8.54, "DD-PBE0": 8.47, "r²SCAN": 8.37, "PBEsol": 7.57}, "principal_values_in_HSE06_MHz": [46.0, 20.5, 20.3], "axis_of_b_in_HSE06": "0.52 -0.61 0.61", "quadrupole_coupling_eQVzz/h_MHz": {"HSE06": -0.93, "DD-PBE0": -0.94, "r²SCAN": -1.06, "PBEsol": -1.08}, "η_in_HSE06": 0.45}, {"nucleus": "¹¹B", "count": 1, "place_Å": "0.86 0.94 -0.95", "from_the_nearest_atom_with_the_most_spin_Å": 1.59, "neighbours": "3 N at 1.55 to 1.58 Å and 1 B at 1.59 Å", "spin_on_each_atom": {"HSE06": 0.018, "DD-PBE0": 0.019, "r²SCAN": 0.014, "PBEsol": 0.026}, "spin_in_its_sphere_in_HSE06": {"s": -0.002}, "isotropic_a_MHz": {"HSE06": -6.05, "DD-PBE0": -5.88, "r²SCAN": -8.5, "PBEsol": -4.23}, "core's_part_of_a_in_HSE06_MHz": 0.13, "axial_b_MHz": {"HSE06": 2.35, "DD-PBE0": 2.36, "r²SCAN": 2.27, "PBEsol": 2.32}, "principal_values_in_HSE06_MHz": [-8.43, -8.37, -1.35], "axis_of_b_in_HSE06": "0.41 0.64 -0.64", "quadrupole_coupling_eQVzz/h_MHz": {"HSE06": -2.25, "DD-PBE0": -2.25, "r²SCAN": -2.34, "PBEsol": -2.23}, "η_in_HSE06": 0.13}, {"nucleus": "¹⁴N", "count": 2, "place_Å": "1.73 -1.85 0.03", "from_the_nearest_atom_with_the_most_spin_Å": 2.53, "neighbours": "4 B at 1.56 to 1.57 Å", "spin_on_each_atom": {"HSE06": 0.048, "DD-PBE0": 0.048, "r²SCAN": 0.051, "PBEsol": 0.051}, "spin_in_its_sphere_in_HSE06": {"s": 0.004, "p": 0.035}, "isotropic_a_MHz": {"HSE06": 4.91, "DD-PBE0": 4.84, "r²SCAN": 5.75, "PBEsol": 4.06}, "core's_part_of_a_in_HSE06_MHz": -1.32, "axial_b_MHz": {"HSE06": 1.48, "DD-PBE0": 1.49, "r²SCAN": 1.59, "PBEsol": 1.51}, "principal_values_in_HSE06_MHz": [7.88, 3.56, 3.29], "axis_of_b_in_HSE06": "-0.70 0.71 0.11", "quadrupole_coupling_eQVzz/h_MHz": {"HSE06": -0.19, "DD-PBE0": -0.19, "r²SCAN": -0.2, "PBEsol": -0.2}, "η_in_HSE06": 0.2}, {"nucleus": "¹⁴N", "count": 2, "place_Å": "-0.07 1.78 1.84", "from_the_nearest_atom_with_the_most_spin_Å": 2.57, "neighbours": "4 B at 1.54 to 1.58 Å", "spin_on_each_atom": {"HSE06": 0.049, "DD-PBE0": 0.049, "r²SCAN": 0.051, "PBEsol": 0.053}, "spin_in_its_sphere_in_HSE06": {"s": 0.003, "p": 0.035}, "isotropic_a_MHz": {"HSE06": 4.33, "DD-PBE0": 4.25, "r²SCAN": 5.33, "PBEsol": 3.46}, "core's_part_of_a_in_HSE06_MHz": -1.37, "axial_b_MHz": {"HSE06": 1.5, "DD-PBE0": 1.51, "r²SCAN": 1.58, "PBEsol": 1.5}, "principal_values_in_HSE06_MHz": [7.34, 3.04, 2.61], "axis_of_b_in_HSE06": "-0.02 0.71 0.71", "quadrupole_coupling_eQVzz/h_MHz": {"HSE06": -0.26, "DD-PBE0": -0.26, "r²SCAN": -0.26, "PBEsol": -0.25}, "η_in_HSE06": 0.39}, {"nucleus": "¹⁴N", "count": 2, "place_Å": "-1.89 -0.03 -1.79", "from_the_nearest_atom_with_the_most_spin_Å": 2.6, "neighbours": "4 B at 1.55 to 1.58 Å", "spin_on_each_atom": {"HSE06": 0.046, "DD-PBE0": 0.045, "r²SCAN": 0.047, "PBEsol": 0.047}, "spin_in_its_sphere_in_HSE06": {"s": 0.003, "p": 0.033}, "isotropic_a_MHz": {"HSE06": 3.99, "DD-PBE0": 3.9, "r²SCAN": 4.91, "PBEsol": 3.06}, "core's_part_of_a_in_HSE06_MHz": -1.25, "axial_b_MHz": {"HSE06": 1.49, "DD-PBE0": 1.49, "r²SCAN": 1.56, "PBEsol": 1.46}, "principal_values_in_HSE06_MHz": [6.96, 2.61, 2.38], "axis_of_b_in_HSE06": "0.70 0.05 0.71", "quadrupole_coupling_eQVzz/h_MHz": {"HSE06": -0.25, "DD-PBE0": -0.25, "r²SCAN": -0.25, "PBEsol": -0.24}, "η_in_HSE06": 0.54}, {"nucleus": "¹¹B", "count": 4, "place_Å": "-0.98 -2.75 -2.69", "from_the_nearest_atom_with_the_most_spin_Å": 3.97, "neighbours": "4 N at 1.56 to 1.57 Å", "spin_on_each_atom": {"HSE06": 0.013, "DD-PBE0": 0.014, "r²SCAN": 0.014, "PBEsol": 0.015}, "spin_in_its_sphere_in_HSE06": {"s": 0.002, "p": 0.009}, "isotropic_a_MHz": {"HSE06": 4.68, "DD-PBE0": 4.71, "r²SCAN": 5.11, "PBEsol": 4.46}, "core's_part_of_a_in_HSE06_MHz": -0.74, "axial_b_MHz": {"HSE06": 1.09, "DD-PBE0": 1.09, "r²SCAN": 1.13, "PBEsol": 1.12}, "principal_values_in_HSE06_MHz": [6.85, 3.67, 3.52], "axis_of_b_in_HSE06": "0.53 0.59 0.60", "quadrupole_coupling_eQVzz/h_MHz": {"HSE06": 0.14, "DD-PBE0": 0.14, "r²SCAN": 0.14, "PBEsol": 0.14}}], "zero_field_splitting": {"about": "It's for H = D(Sz² − S(S+1)/3) + E(Sx² − Sy²), and has only the electrons' magnetic dipole interaction, in one spin-polarised determinant. That leaves out spin–orbit coupling, which matters beside heavier atoms, or where two spins share one atom or a diatomic. It isn't corrected for spin contamination, which can change it by tens of per cent. A D or an E under about 150 MHz can be wholly the supercell's, and where E is near D/3, D's sign means little. Unless symmetry makes it zero, a small E beside a large D is rough, and is given only as a bound. It missed its check against 8 measured centres in diamond, SiC and h-BN: HSE06's median error in D's size was 42%, with 6 too large, and PBEsol's was 23%.", "D_MHz": {"HSE06": 7891, "DD-PBE0": 7825, "r²SCAN": 7843, "PBEsol": 6639}, "size_of_E_MHz": {"HSE06": 505, "DD-PBE0": 497, "r²SCAN": 462, "PBEsol": 387}, "axis_in_HSE06": "0.28 0.68 -0.68"}, "agreement_between_methods": {"about": "Each is against HSE06. The overlap is 1 − Σ|s − s′|/Σ(|s| + |s′|) over all atoms, and is 1 where their spins are the same. The counts and the mean are over the shells above that have a principal value of 5 MHz or more in HSE06, and the mean is of the changes' sizes, in the principal value whose axis lies nearest to that of HSE06's largest. DD-PBE0 has nearly HSE06's share of exact exchange in this host, so their agreement is little test.", "DD-PBE0": {"overlap_of_the_atoms'_spins": 1.0, "shells_with_the_same_sign_of_a": "8 of 8", "same_strongest_shell": true, "mean_change_in_the_largest_principal_value_percent": 1}, "r²SCAN": {"overlap_of_the_atoms'_spins": 0.98, "shells_with_the_same_sign_of_a": "7 of 8", "same_strongest_shell": true, "mean_change_in_the_largest_principal_value_percent": 19}, "PBEsol": {"overlap_of_the_atoms'_spins": 0.95, "shells_with_the_same_sign_of_a": "7 of 8", "same_strongest_shell": true, "mean_change_in_the_largest_principal_value_percent": 16}}, "host_crystal": {"space_group": "F-43m", "primitive_cell_Å": ["1.8049 -1.8049 0.0000", "-1.8049 0.0000 -1.8049", "1.8049 1.8049 0.0000"], "supercell_matrix": [[-3, 0, 3], [-3, 0, -3], [-3, -6, -3]], "nearest_image_Å": 10.8}, "run_times": ["a rough start in PBEsol or PBEsol+U, an HSE06 relaxation, and the couplings in HSE06 and then in the three other methods, in VASP (216 atoms): 1,231 s on 16 vCPUs (Intel Xeon).", "a rough start in PBEsol or PBEsol+U and an HSE06 relaxation of the other state, in VASP (216 atoms): 699 s on 16 vCPUs (Intel Xeon)."]}